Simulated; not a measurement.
{"formula": "Na2LaPuSe4", "space_group": "P2/m", "property": "refractive index and optical absorption", "method": {"name": "r²SCAN+rVV10 by independent particles, moved to HSE06's gap, without excitons, local fields, phonons or spin–orbit coupling", "program": "dft", "known_error": "We have no test on magnets, and in our tests on 54 other crystals with direct gaps over 1.2 eV, it missed the refractive index measured below the gap by 3% on average."}, "notes": ["Spin–orbit coupling, which is left out, splits a partly filled f shell, and may change the gap and this spectrum markedly.", "The onsets share the error of HSE06's gap. We have no test on such magnets, and in our tests on four magnetic dioxides of actinides HSE06 missed the measured gap by 0.3 eV on average.", "The remaining notes are on the crystal's structure and ground state.", "A partly filled 5f shell has several states in r²SCAN, and a calculation can end in one that is up to 0.1 eV per atom above the lowest, with another gap and another ranking of the magnetic orders.", "r²SCAN puts the filled 5f levels of plutonium too high and the empty ones too low, so the real gap may be much wider than r²SCAN's.", "With spin–orbit coupling a gap in r²SCAN+rVV10 is usually too narrow, so it needn't be nearer the real one than the gap without.", "r²SCAN+rVV10 can choose the wrong magnetic order, or give one to a crystal that really has none."], "caution": "Some of these results are doubtful; see the notes after them.", "structure": {"cell": {"a": 7.265, "b": 4.306, "c": 7.41, "beta": 110.04}, "sites": [["Na", "1a", 0, 0, 0], ["Na", "1f", 0, 0.5, 0.5], ["La", "1e", 0.5, 0.5, 0], ["Pu", "1g", 0.5, 0, 0.5], ["Se", "2m", 0.2587, 0, 0.7468], ["Se", "2n", 0.2624, 0.5, 0.2605]], "relaxed_in": "r²SCAN+rVV10", "starting_structure": "a calculated one from the Alexandria database"}, "values": {"refractive_index_at_long_wavelengths": 2.28, "electronic_permittivity": 5.2, "refractive_index_at_589_nm": 2.4, "refractive_index_at_589_nm_by_polarisation": {"nearly perpendicular to the bc plane": 2.26, "along b": 2.47, "at 4° from c": 2.48}, "birefringence_at_long_wavelengths": 0.163, "birefringence_at_589_nm": 0.216, "abbe_number": null, "onset_of_direct_absorption_at_1_per_μm_eV": 2.67, "onset_above_band_gap_eV": 0.22, "onset_of_direct_absorption_at_10_per_μm_eV": 3.64, "direct_absorption_at_589_nm_per_μm": 0, "efficiency_of_an_ideal_solar_cell_0.5_μm_thick_by_direct_absorption_percent": 8.3}, "ground_state": {"method": "r²SCAN+rVV10", "program": "dft", "energy_above_hull_meV_per_atom": 2, "magnetic_order": "antiferromagnetic", "kind_of_order_is_decided_in_this_method": false}, "notes_on_the_results": {"notes": ["Every transition is moved up by 1.45 eV, which makes the least direct gap 2.48 eV, as in HSE06. The band gap in HSE06 is 2.45 eV, and without phonons nothing is absorbed between the two.", "The transition across r²SCAN+rVV10's least direct gap is forbidden or nearly so: its Kane energy 2|p|²/m is under 0.01 eV. The first transition at that point whose mean Kane energy is 1 eV or more lies 2.02 eV higher.", "Some polarisation reaches 1 per μm at 2.63 eV, and at 3.13 eV all of them do, a spread of 0.51 eV. The first polarisation lies at 15° from a and the last at 50° from c, 75° apart. In between, the strongest absorption falls back to 0.76 per μm, at 2.98 eV.", "Up to 9 eV, the mean ε₂, smoothed by 0.1 eV, has peaks of 3.0 at 3.9 eV, 6.2 at 5.8 eV and 8.6 at 8.1 eV.", "The mean index rises by 0.1195 from 656 to 486 nm, for an Abbe number of 11.7, which doesn't count, since the crystal absorbs at or near those wavelengths.", "Sunlight (AM1.5G) offers 6.8 mA/cm² above the band gap of 2.45 eV, of which a film 500 nm thick on a mirror, with no reflection at its front, absorbs 4.2. With only the radiative loss of a perfect absorber with that gap, a film's efficiency would be 8.3%. That is as uncertain as the absorption near the edge.", "The shift exceeds the gap that it corrects, so the strength of the absorption near the edge is uncertain. Where that absorption is strong, the index is uncertain too, even at long wavelengths. In a magnet one shift for all transitions is crude, and those within an ion's own shell, which colour many such crystals, are missing. With Pu, spin–orbit coupling could lower the edge by anything from almost nothing to about 1.2 eV, and no value from this spectrum is corrected for that. If p, d or f levels of Pu form a band edge, spin–orbit coupling mixes them, which can brighten a weak or forbidden transition, though not one that parity forbids, and can shrink the spread between polarisations. r²SCAN+rVV10 misplaces the f levels of La and Pu, so the transitions from or to them are unreliable.", "The remaining notes are on the crystal's structure and ground state.", "The ground state's moments on plutonium are the spins alone, without the orbital moments that spin–orbit coupling brings. The real moments on plutonium, and their order, may be quite different, or they may vanish.", "The magnetic order is undecided, since the lowest states are too close to rank with confidence.", "The gap depends on the order: in r²SCAN+rVV10 and on the same k-points, another state, with a net moment of 5.0 μB per formula unit, has a gap that is 0.30 eV narrower."]}, "run_times": {"this_property": ["HSE06 single point with band energies (16 atoms, 3×3×3 k-mesh, bands at 6 k-points, spin-polarised): 14 min on 16 vCPUs (Intel Xeon).", "HSE06 single point with band energies (16 atoms, 3×3×3 k-mesh, bands at 6 k-points, spin-polarised): 5.3 min on 32 vCPUs (AMD EPYC).", "PBEsol+U single point, 2 runs (16 atoms, 6 k-points, spin-polarised): 17 to 35 s each on 4 vCPUs (Intel Xeon).", "PBEsol+U search for the lowest filling of the orbitals (16 atoms, 6 k-points, spin-polarised, light settings): 1.9 min on 4 vCPUs (Intel Xeon).", "r²SCAN+rVV10 single point with independent-particle optics, 2 runs (16 atoms, 105 k-points, spin-polarised): 39 s (1 k-point for the optics, 73 empty bands) and 8.7 min (126 empty bands, k·p interpolation between the k-points) on 16 vCPUs (AMD EPYC).", "Together these used 9.1 vCPU-hours."]}}